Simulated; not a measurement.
{"material": "NiAl on Si(110)", "family": "metallic compounds on silicon and germanium", "design": {"semiconductor": "Si", "face": "(110)", "contact": "NiAl"}, "name": "NiAl on Si(110)", "semiconductor": "Si", "semiconductor_face": "(110)", "contact": "NiAl", "contact_structure": "CsCl type", "contact_space_group": "Pm-3m", "spin": "none, so any magnetic order is left out", "terminating_element": null, "segregated_element": null, "method": "Periodic cells of alternating semiconductor and contact, each with two interfaces and its own orientation of the contact, which takes the strain. The learned potential PET-MAD chose each cell's endings and arrangement. Our DFT code then relaxed all but the semiconductor's middle in r²SCAN (PAW, 480 eV). A barrier joins r²SCAN's Fermi level to the bulk's HSE06 band edges through the electrostatic potential in that middle, with spin–orbit coupling in the valence edge. It and the interface energy are means of the cell's two interfaces. The interface energy is against the bulk semiconductor and the strained contact, whose strain energy is the learned potential's, at the chemical potentials given, and against the pure element for any added atoms. A relaxation has settled once its forces are under 0.12 eV/Å and the next step promises under 0.03 eV, or once they are under 0.35 eV/Å and two steps have gained under 0.03 eV.", "check_against_measurements": {"summary": "This method failed its comparison with measurements on such contacts. Against published barriers of 12 compound contacts on Si and Ge, half of them sputtered nitrides and most with one reading, it was 0.30 eV off (root mean square). The difference between two contacts was 0.36 eV off, which is worse than the 0.26 eV of predicting none, and had the right sign in only 7 of 18 pairs that differ by 0.2 eV or more. Three of the nitrides, including the worst miss, had an amorphous layer at the interface, which the calculation lacks, but it fails without them too. SiGe and interface energies are unchecked. So these values are this method's, and aren't known to be a real contact's.", "properties": {}}, "notes": ["every interface is clean and at 0 K; the search lets the outer 3 to 4 Å of each crystal mix, which for a reactive metal can take up most or all of the contact, as that may be only 11 Å thick", "the search is short and can miss the lowest arrangement, and the barriers have no image lowering or band bending", "the k-mesh is shifted to leave out the zone's centre, so states at a band's very edge aren't sampled; a negative barrier means that the Fermi level lies in the band, and its size is rough", "VASP supplied the band edges' small steps from the k-mesh to the true extrema, and the spin–orbit shift"], "electron_barrier_eV": 0.51, "hole_barrier_eV": 0.61, "hse06_band_gap_eV": 1.12, "interface_energy_J_per_m2": 0.96, "values_are": "means over the cells", "cells_without_a_result": 0, "barrier_standard_error_eV": 0.1, "barrier_standard_error_is": "from the 0.14 eV by which such a contact's cells usually scatter", "chemical_potentials_against_the_elements_eV": {"Si": 0.0, "Ni": -0.68, "Al": -0.68}, "cells": [{"contact_face": "(100)", "contact_strains_percent": [0.8, -5.0], "area_angstrom2": 62.8, "formula": "Al32Ni40Si78", "electron_barrier_eV": 0.55, "hole_barrier_eV": 0.57, "interface_energy_J_per_m2": 0.87, "k_mesh": [6, 2, 1], "largest_force_eV_per_angstrom": 0.041, "relaxation_settled": true, "thickest_mixed_layer_angstrom": 0.0, "contact_atoms": 72, "contact_atoms_over_3.6_angstrom_from_the_semiconductors": 44, "structure_from_the_learned_potential": {"lattice_angstrom": [[0.0, 5.44, 0.0], [-11.539, 0.0, 0.0], [-1.942, -0.019, 37.896]], "species": ["Ni", "Ni", "Ni", "Ni", "Ni", "Ni", "Ni", "Ni", "Al", "Al", "Al", "Al", "Al", "Al", "Al", "Al", "Ni", "Ni", "Ni", "Ni", "Ni", "Ni", "Ni", "Ni", "Si", "Si", "Si", "Si", "Si", "Si", "Si", "Si", "Si", "Si", "Si", "Si", "Si", "Si", "Si", "Si", "Si", "Si", "Si", "Si", "Si", "Si", "Si", "Si", "Si", "Si", "Si", "Si", "Si", "Si", "Si", "Si", "Si", "Si", "Si", "Si", "Si", "Si", "Si", "Si", "Si", "Si", "Si", "Si", "Si", "Si", "Si", "Si", "Si", "Si", "Si", "Si", "Si", "Si", "Si", "Si", "Si", "Si", "Si", "Si", "Si", "Si", "Si", "Si", "Si", "Si", "Si", "Si", "Si", "Si", "Si", "Si", "Si", "Si", "Si", "Si", "Si", "Si", "Ni", "Ni", "Ni", "Ni", "Ni", "Ni", "Ni", "Ni", "Al", "Al", "Al", "Al", "Al", "Al", "Al", "Al", "Ni", "Ni", "Ni", "Ni", "Ni", "Ni", "Ni", "Ni", "Al", "Al", "Al", "Al", "Al", "Al", "Al", "Al", "Ni", "Ni", "Ni", "Ni", "Ni", "Ni", "Ni", "Ni", "Al", "Al", "Al", "Al", "Al", "Al", "Al", "Al"], "cartesian_positions_angstrom": [[-1.424, 0.692, -16.001], [-10.098, 0.692, -16.0], [-7.193, 0.678, -16.0], [-4.329, 0.678, -16.0], [-7.192, 3.406, -16.0], [-1.423, 3.403, -16.0], [-10.099, 3.403, -15.999], [-4.331, 3.406, -15.999], [-8.634, 4.758, -14.573], [-8.658, 2.051, -14.573], [-2.864, 2.051, -14.574], [-2.889, 4.758, -14.574], [-11.531, 4.775, -14.568], [-5.761, 2.035, -14.566], [-11.53, 2.048, -14.473], [-5.761, 4.761, -14.471], [-10.039, 0.648, -13.058], [-7.252, 0.721, -13.059], [-4.269, 0.722, -13.059], [-1.483, 0.648, -13.059], [-10.096, 3.46, -13.01], [-4.323, 3.351, -13.006], [-1.427, 3.459, -13.01], [-7.199, 3.35, -13.005], [-11.531, 4.774, -11.794], [-5.76, 2.037, -11.794], [-2.744, 2.078, -11.764], [-8.777, 2.08, -11.764], [-8.515, 4.734, -11.762], [-3.005, 4.735, -11.763], [-5.761, 1.164, -9.641], [-11.531, 0.212, -9.641], [-9.509, 1.471, -9.57], [-2.013, 1.47, -9.569], [-7.785, 5.35, -9.568], [-3.738, 5.348, -9.569], [-5.764, 2.629, -7.74], [-11.533, 4.186, -7.741], [-1.895, 2.794, -7.664], [-9.632, 2.795, -7.665], [-3.861, 4.019, -7.667], [-7.665, 4.02, -7.667], [-1.916, 1.369, -5.778], [-9.616, 1.37, -5.779], [-5.765, 1.35, -5.766], [0.003, 0.017, -5.762], [-7.685, -0.003, -5.775], [-3.848, -0.004, -5.776], [0.0, 4.08, -3.846], [-7.693, 4.08, -3.846], [-3.846, 4.08, -3.846], [-9.616, 2.72, -3.846], [-5.77, 2.72, -3.846], [-1.923, 2.72, -3.846], [-9.616, 1.36, -1.923], [-5.77, 1.36, -1.923], [-1.923, 1.36, -1.923], [-7.693, 0.0, -1.923], [-3.846, 0.0, -1.923], [0.0, 0.0, -1.923], [-7.693, 4.08, 0.0], [-3.846, 4.08, 0.0], [0.0, 4.08, 0.0], [-5.77, 2.72, 0.0], [-1.923, 2.72, 0.0], [-9.616, 2.72, 0.0], [-5.77, 1.36, 1.923], [-1.923, 1.36, 1.923], [-9.616, 1.36, 1.923], [-3.846, 0.0, 1.923], [0.0, 0.0, 1.923], [-7.693, 0.0, 1.923], [-3.846, 4.08, 3.846], [0.0, 4.08, 3.846], [-7.693, 4.08, 3.846], [-1.923, 2.72, 3.846], [-9.616, 2.72, 3.846], [-5.77, 2.72, 3.846], [-1.926, 1.345, 5.765], [-9.614, 1.365, 5.777], [-5.778, 1.364, 5.776], [-0.008, -0.008, 5.777], [-7.698, 0.011, 5.764], [-3.846, -0.008, 5.777], [-0.028, 4.008, 7.664], [-3.833, 4.008, 7.664], [-9.602, 2.786, 7.665], [-5.799, 2.784, 7.663], [-7.699, 4.175, 7.739], [-1.931, 2.618, 7.74], [-11.448, 5.331, 9.568], [-3.956, 5.332, 9.567], [-9.723, 1.454, 9.566], [-5.679, 1.456, 9.566], [-7.701, 0.199, 9.64], [-1.931, 1.145, 9.635], [-4.688, 4.714, 11.762], [-10.714, 4.714, 11.763], [-10.455, 2.064, 11.761], [-4.949, 2.064, 11.764], [-7.703, 4.755, 11.79], [-1.935, 2.019, 11.79], [-9.133, 3.442, 13.008], [-3.368, 3.334, 13.005], [-0.501, 3.333, 13.005], [-6.271, 3.443, 13.008], [-0.442, 0.706, 13.053], [-9.194, 0.632, 13.055], [-6.212, 0.631, 13.056], [-3.425, 0.704, 13.056], [-1.933, 4.744, 14.47], [-7.703, 2.031, 14.473], [-1.934, 2.017, 14.566], [-10.6, 4.741, 14.571], [-7.704, 4.758, 14.568], [-10.577, 2.034, 14.572], [-4.83, 2.034, 14.572], [-4.807, 4.741, 14.572], [-0.502, 3.389, 15.998], [-6.271, 3.386, 15.999], [-3.364, 3.389, 15.999], [-9.136, 3.385, 15.999], [-0.501, 0.66, 16.0], [-3.365, 0.66, 16.0], [-9.136, 0.674, 16.0], [-6.271, 0.675, 16.001], [-10.587, 4.747, 17.475], [-7.704, 4.748, 17.484], [-4.819, 4.747, 17.476], [-1.933, 4.746, 17.481], [-10.589, 2.027, 17.475], [-7.703, 2.028, 17.481], [-4.816, 2.027, 17.475], [-1.933, 2.026, 17.484], [-9.15, 3.386, 18.948], [-6.257, 3.386, 18.948], [-3.38, 3.386, 18.948], [-0.487, 3.386, 18.948], [-9.149, 0.666, 18.948], [-6.257, 0.667, 18.948], [-3.379, 0.667, 18.949], [-0.488, 0.667, 18.948], [-10.589, 4.746, 20.421], [-7.703, 4.745, 20.416], [-4.817, 4.746, 20.421], [-1.933, 4.747, 20.413], [-10.586, 2.026, 20.421], [-7.703, 2.025, 20.413], [-4.82, 2.026, 20.421], [-1.933, 2.027, 20.416]]}, "structure_relaxed_in_r2scan": {"lattice_angstrom": [[0.0, 5.44, 0.0], [-11.539, 0.0, 0.0], [-1.94, -0.018, 37.908]], "species": ["Ni", "Ni", "Ni", "Ni", "Ni", "Ni", "Ni", "Ni", "Al", "Al", "Al", "Al", "Al", "Al", "Al", "Al", "Ni", "Ni", "Ni", "Ni", "Ni", "Ni", "Ni", "Ni", "Si", "Si", "Si", "Si", "Si", "Si", "Si", "Si", "Si", "Si", "Si", "Si", "Si", "Si", "Si", "Si", "Si", "Si", "Si", "Si", "Si", "Si", "Si", "Si", "Si", "Si", "Si", "Si", "Si", "Si", "Si", "Si", "Si", "Si", "Si", "Si", "Si", "Si", "Si", "Si", "Si", "Si", "Si", "Si", "Si", "Si", "Si", "Si", "Si", "Si", "Si", "Si", "Si", "Si", "Si", "Si", "Si", "Si", "Si", "Si", "Si", "Si", "Si", "Si", "Si", "Si", "Si", "Si", "Si", "Si", "Si", "Si", "Si", "Si", "Si", "Si", "Si", "Si", "Ni", "Ni", "Ni", "Ni", "Ni", "Ni", "Ni", "Ni", "Al", "Al", "Al", "Al", "Al", "Al", "Al", "Al", "Ni", "Ni", "Ni", "Ni", "Ni", "Ni", "Ni", "Ni", "Al", "Al", "Al", "Al", "Al", "Al", "Al", "Al", "Ni", "Ni", "Ni", "Ni", "Ni", "Ni", "Ni", "Ni", "Al", "Al", "Al", "Al", "Al", "Al", "Al", "Al"], "cartesian_positions_angstrom": [[-1.423, 0.693, -15.992], [-10.1, 0.693, -15.992], [-7.192, 0.677, -15.992], [-4.332, 0.677, -15.992], [-7.188, 3.406, -15.994], [-1.418, 3.403, -15.994], [-10.105, 3.403, -15.994], [-4.336, 3.406, -15.994], [-8.632, 4.759, -14.57], [-8.66, 2.051, -14.57], [-2.863, 2.051, -14.57], [-2.891, 4.759, -14.57], [-11.532, 4.775, -14.555], [-5.762, 2.034, -14.555], [-11.532, 2.05, -14.461], [-5.762, 4.76, -14.46], [-10.024, 0.642, -13.049], [-7.27, 0.728, -13.048], [-4.255, 0.728, -13.049], [-1.5, 0.642, -13.049], [-10.074, 3.475, -13.0], [-4.303, 3.334, -12.999], [-1.451, 3.475, -13.0], [-7.221, 3.334, -12.999], [-11.532, 4.785, -11.817], [-5.762, 2.025, -11.817], [-2.743, 2.086, -11.757], [-8.781, 2.086, -11.757], [-8.514, 4.724, -11.757], [-3.01, 4.724, -11.757], [-5.764, 1.161, -9.645], [-11.534, 0.206, -9.644], [-9.512, 1.466, -9.567], [-2.015, 1.467, -9.567], [-7.785, 5.341, -9.566], [-3.742, 5.341, -9.566], [-5.765, 2.615, -7.741], [-11.535, 4.189, -7.741], [-1.894, 2.792, -7.662], [-9.636, 2.791, -7.662], [-3.866, 4.013, -7.663], [-7.664, 4.012, -7.663], [-1.914, 1.368, -5.778], [-9.62, 1.367, -5.778], [-5.767, 1.347, -5.764], [0.002, 0.016, -5.764], [-7.684, -0.005, -5.778], [-3.85, -0.005, -5.778], [0.0, 4.08, -3.846], [-7.693, 4.08, -3.846], [-3.846, 4.08, -3.846], [-9.616, 2.72, -3.846], [-5.77, 2.72, -3.846], [-1.923, 2.72, -3.846], [-9.616, 1.36, -1.923], [-5.77, 1.36, -1.923], [-1.923, 1.36, -1.923], [-7.693, 0.0, -1.923], [-3.846, 0.0, -1.923], [0.0, 0.0, -1.923], [-7.693, 4.08, 0.0], [-3.846, 4.08, 0.0], [0.0, 4.08, 0.0], [-5.77, 2.72, 0.0], [-1.923, 2.72, 0.0], [-9.616, 2.72, 0.0], [-5.77, 1.36, 1.923], [-1.923, 1.36, 1.923], [-9.616, 1.36, 1.923], [-3.846, 0.0, 1.923], [0.0, 0.0, 1.923], [-7.693, 0.0, 1.923], [-3.846, 4.08, 3.846], [0.0, 4.08, 3.846], [-7.693, 4.08, 3.846], [-1.923, 2.72, 3.846], [-9.616, 2.72, 3.846], [-5.77, 2.72, 3.846], [-1.926, 1.341, 5.761], [-9.613, 1.363, 5.776], [-5.78, 1.363, 5.776], [-0.009, -0.01, 5.779], [-7.696, 0.011, 5.765], [-3.843, -0.009, 5.779], [-0.03, 4.003, 7.661], [-3.827, 4.004, 7.661], [-9.597, 2.783, 7.662], [-5.799, 2.783, 7.661], [-7.698, 4.18, 7.74], [-1.929, 2.606, 7.739], [-11.448, 5.329, 9.564], [-3.952, 5.33, 9.564], [-9.721, 1.455, 9.565], [-5.679, 1.455, 9.565], [-7.7, 0.195, 9.642], [-1.93, 1.149, 9.641], [-4.683, 4.708, 11.754], [-10.719, 4.708, 11.754], [-10.452, 2.071, 11.754], [-4.95, 2.071, 11.755], [-7.702, 4.77, 11.813], [-1.932, 2.01, 11.814], [-9.158, 3.459, 12.997], [-3.39, 3.318, 12.997], [-0.474, 3.319, 12.996], [-6.245, 3.459, 12.996], [-0.425, 0.712, 13.045], [-9.209, 0.626, 13.046], [-6.194, 0.626, 13.046], [-3.439, 0.712, 13.046], [-1.932, 4.743, 14.457], [-7.702, 2.033, 14.458], [-1.932, 2.018, 14.552], [-10.601, 4.742, 14.566], [-7.702, 4.759, 14.553], [-10.573, 2.034, 14.566], [-4.831, 2.034, 14.567], [-4.803, 4.742, 14.566], [-0.506, 3.39, 15.991], [-6.276, 3.386, 15.991], [-3.358, 3.39, 15.991], [-9.128, 3.386, 15.991], [-0.502, 0.66, 15.988], [-3.363, 0.66, 15.989], [-9.133, 0.676, 15.988], [-6.271, 0.676, 15.989], [-10.585, 4.748, 17.472], [-7.702, 4.75, 17.483], [-4.819, 4.748, 17.472], [-1.932, 4.747, 17.479], [-10.589, 2.027, 17.472], [-7.702, 2.028, 17.478], [-4.815, 2.027, 17.472], [-1.932, 2.025, 17.483], [-9.148, 3.387, 18.952], [-6.257, 3.387, 18.952], [-3.378, 3.387, 18.952], [-0.487, 3.387, 18.952], [-9.148, 0.667, 18.952], [-6.257, 0.667, 18.951], [-3.378, 0.667, 18.952], [-0.487, 0.668, 18.952], [-10.589, 4.748, 20.432], [-7.702, 4.746, 20.425], [-4.816, 4.748, 20.432], [-1.932, 4.749, 20.421], [-10.585, 2.026, 20.432], [-7.702, 2.025, 20.42], [-4.82, 2.026, 20.432], [-1.933, 2.028, 20.425]]}}, {"contact_face": "(100)", "contact_strains_percent": [6.2, 0.1], "area_angstrom2": 104.6, "formula": "Al50Ni62Si128", "electron_barrier_eV": 0.47, "hole_barrier_eV": 0.65, "interface_energy_J_per_m2": 1.05, "k_mesh": [4, 2, 1], "largest_force_eV_per_angstrom": 0.043, "relaxation_settled": true, "thickest_mixed_layer_angstrom": 1.1, "contact_atoms": 112, "contact_atoms_over_3.6_angstrom_from_the_semiconductors": 61, "structure_from_the_learned_potential": {"lattice_angstrom": [[-7.693, 5.44, 0.0], [-3.846, -10.879, 0.0], [0.089, -5.448, 36.948]], "species": ["Ni", "Ni", "Ni", "Ni", "Ni", "Ni", "Ni", "Ni", "Ni", "Ni", "Ni", "Ni", "Al", "Al", "Al", "Al", "Al", "Al", "Al", "Al", "Al", "Al", "Al", "Al", "Ni", "Ni", "Ni", "Ni", "Ni", "Ni", "Ni", "Ni", "Ni", "Si", "Ni", "Si", "Si", "Si", "Si", "Si", "Al", "Ni", "Ni", "Si", "Si", "Si", "Ni", "Si", "Si", "Si", "Si", "Si", "Si", "Si", "Si", "Si", "Si", "Si", "Si", "Si", "Si", "Si", "Si", "Si", "Si", "Si", "Si", "Si", "Si", "Si", "Si", "Si", "Si", "Si", "Si", "Si", "Si", "Si", "Si", "Si", "Si", "Si", "Si", "Si", "Si", "Si", "Si", "Si", "Si", "Si", "Si", "Si", "Si", "Si", "Si", "Si", "Si", "Si", "Si", "Si", "Si", "Si", "Si", "Si", "Si", "Si", "Si", "Si", "Si", "Si", "Si", "Si", "Si", "Si", "Si", "Si", "Si", "Si", "Si", "Si", "Si", "Si", "Si", "Si", "Si", "Si", "Si", "Si", "Si", "Si", "Si", "Si", "Si", "Si", "Si", "Si", "Si", "Si", "Si", "Si", "Si", "Si", "Si", "Si", "Si", "Si", "Si", "Si", "Si", "Si", "Si", "Si", "Si", "Si", "Si", "Si", "Si", "Si", "Si", "Ni", "Al", "Si", "Si", "Si", "Si", "Si", "Si", "Ni", "Si", "Ni", "Ni", "Ni", "Ni", "Ni", "Ni", "Ni", "Ni", "Ni", "Ni", "Ni", "Al", "Al", "Al", "Al", "Al", "Al", "Al", "Al", "Al", "Al", "Al", "Al", "Ni", "Ni", "Ni", "Ni", "Ni", "Ni", "Ni", "Ni", "Ni", "Ni", "Ni", "Ni", "Al", "Al", "Al", "Al", "Al", "Al", "Al", "Al", "Al", "Al", "Al", "Al", "Ni", "Ni", "Ni", "Ni", "Ni", "Ni", "Ni", "Ni", "Ni", "Ni", "Ni", "Ni", "Al", "Al", "Al", "Al", "Al", "Al", "Al", "Al", "Al", "Al", "Al", "Al"], "cartesian_positions_angstrom": [[-3.183, -0.226, -15.746], [-6.064, -8.468, -15.749], [-7.029, -2.075, -15.709], [-8.073, -4.806, -15.707], [-6.106, 0.646, -15.706], [-8.985, 1.549, -15.663], [-5.141, 3.422, -15.682], [-10.932, -3.893, -15.636], [-8.029, 4.295, -15.632], [-5.048, -5.769, -15.603], [-4.132, -2.98, -15.612], [-9.98, -1.176, -15.56], [-4.161, 1.568, -14.405], [-6.096, -3.92, -14.368], [-8.958, -3.012, -14.352], [-6.988, -6.67, -14.356], [-5.109, -1.075, -14.35], [-7.049, 2.522, -14.308], [-7.941, -0.242, -14.304], [-1.439, 0.614, -14.285], [-2.257, -2.085, -14.26], [-9.997, -5.651, -14.154], [-4.162, -7.609, -14.12], [-3.15, -4.811, -14.081], [-4.304, -2.806, -12.977], [-4.991, 3.382, -12.987], [-7.875, -4.853, -12.943], [-5.957, 0.839, -12.933], [-5.317, -5.756, -12.853], [-9.589, -1.237, -12.77], [-0.569, -1.244, -12.742], [-7.213, -2.377, -12.719], [-8.51, 1.591, -12.616], [-4.02, -9.892, -12.182], [-5.504, -8.226, -11.836], [-5.297, -1.135, -11.79], [-9.192, -3.265, -11.742], [-7.691, -0.389, -11.711], [-5.861, -3.871, -11.681], [-2.408, -2.286, -11.638], [-3.963, 1.614, -11.65], [-3.199, -4.566, -11.629], [-9.974, -5.677, -11.584], [-7.208, -6.606, -11.586], [-6.659, 2.747, -11.57], [-3.752, -6.845, -11.471], [-2.124, 0.015, -11.101], [-4.084, -0.268, -9.922], [-5.366, -9.145, -9.803], [-7.637, 5.382, -9.758], [-1.972, -3.939, -9.707], [-5.826, 1.54, -9.614], [-9.471, -4.165, -9.596], [-7.725, 0.183, -9.487], [-3.795, -5.47, -9.501], [-7.633, -5.606, -9.489], [-5.775, -4.232, -9.409], [-3.895, -1.296, -7.766], [-7.701, 4.095, -7.761], [-5.719, -8.168, -7.692], [-9.572, -2.758, -7.686], [-7.706, -1.339, -7.697], [-1.979, -2.641, -7.753], [-5.782, -2.679, -7.675], [-5.775, 2.741, -7.634], [-3.771, -6.838, -7.624], [-7.67, -6.879, -7.585], [-5.755, -4.067, -5.767], [-5.795, 1.351, -5.753], [-1.929, -4.03, -5.811], [-5.749, -9.543, -5.781], [-9.598, -4.102, -5.761], [-3.86, 0.017, -5.797], [-7.666, -5.437, -5.742], [0.011, -0.018, -5.796], [-3.825, -5.421, -5.752], [-7.722, 0.008, -5.764], [-3.846, -1.36, -3.846], [-7.693, -6.8, -3.846], [-7.693, 4.08, -3.846], [-3.846, -6.8, -3.846], [-7.693, -1.36, -3.846], [-5.77, -8.159, -3.846], [-5.77, -2.72, -3.846], [-9.616, -2.72, -3.846], [-1.923, -2.72, -3.846], [-5.77, 2.72, -3.846], [-5.77, -9.519, -1.923], [-5.77, -4.08, -1.923], [-9.616, -4.08, -1.923], [-1.923, -4.08, -1.923], [-5.77, 1.36, -1.923], [-3.846, -5.44, -1.923], [-3.846, 0.0, -1.923], [-7.693, 0.0, -1.923], [0.0, 0.0, -1.923], [-7.693, -5.44, -1.923], [-3.846, -6.8, 0.0], [-3.846, -1.36, 0.0], [-7.693, -1.36, 0.0], [-7.693, 4.08, 0.0], [-7.693, -6.8, 0.0], [-1.923, -2.72, 0.0], [-5.77, -8.159, 0.0], [-5.77, 2.72, 0.0], [-9.616, -2.72, 0.0], [-5.77, -2.72, 0.0], [-1.923, -4.08, 1.923], [-5.77, -9.519, 1.923], [-5.77, 1.36, 1.923], [-9.616, -4.08, 1.923], [-5.77, -4.08, 1.923], [0.0, 0.0, 1.923], [-3.846, -5.44, 1.923], [-7.693, -5.44, 1.923], [-7.693, 0.0, 1.923], [-3.846, 0.0, 1.923], [-7.693, 4.08, 3.846], [-3.846, -6.8, 3.846], [-7.693, -6.8, 3.846], [-7.693, -1.36, 3.846], [-3.846, -1.36, 3.846], [-9.616, -2.72, 3.846], [-1.923, -2.72, 3.846], [-5.77, -2.72, 3.846], [-5.77, 2.72, 3.846], [-5.77, -8.159, 3.846], [-9.633, -4.058, 5.8], [-1.92, -4.097, 5.772], [-5.805, -4.089, 5.744], [-5.752, 1.339, 5.765], [-5.753, -9.507, 5.782], [-7.697, 0.001, 5.773], [0.004, -0.018, 5.793], [-3.817, 0.002, 5.744], [-7.718, -5.446, 5.778], [-3.868, -5.42, 5.762], [-3.821, -1.458, 7.575], [-5.806, -2.662, 7.597], [-7.648, 4.001, 7.696], [-9.68, -2.658, 7.728], [-5.72, 2.683, 7.694], [-3.903, -6.745, 7.703], [-5.78, -8.148, 7.727], [-7.728, -1.331, 7.721], [-7.702, -6.781, 7.729], [-1.897, -2.787, 7.726], [-1.888, 1.148, 9.466], [-3.772, -0.205, 9.489], [-7.767, -5.258, 9.534], [-5.904, -3.851, 9.564], [-7.62, 5.306, 9.626], [-5.567, 1.293, 9.612], [-9.745, -3.972, 9.668], [-7.571, 0.028, 9.647], [-4.063, -5.412, 9.664], [-1.946, -4.008, 9.793], [-3.339, -1.16, 11.612], [-6.594, -2.742, 11.631], [-6.342, -0.277, 11.636], [-3.927, -3.776, 11.692], [-7.543, 4.092, 11.717], [-5.986, -9.363, 11.724], [-4.956, -6.432, 11.692], [-5.076, 2.168, 11.734], [-7.444, -5.843, 11.747], [-10.059, -2.836, 11.788], [-1.675, -2.803, 11.781], [-8.528, 0.505, 11.855], [-8.333, -1.569, 12.648], [-9.377, -6.697, 12.8], [-8.424, -4.065, 12.836], [-7.07, 1.932, 12.867], [-2.972, -5.799, 12.916], [-4.351, -8.272, 12.895], [-7.043, -7.781, 12.916], [-1.503, -0.325, 12.919], [-5.828, -4.597, 12.992], [-3.998, 0.542, 13.015], [-4.953, -2.029, 13.046], [-10.757, -4.837, 13.924], [-6.133, -0.198, 14.178], [-8.038, 3.421, 14.334], [-9.874, -2.168, 14.362], [-8.919, 0.685, 14.359], [-6.954, -2.937, 14.377], [-3.974, -3.887, 14.417], [-5.029, -6.564, 14.398], [-5.062, 2.415, 14.4], [-7.803, -5.75, 14.403], [-2.161, 1.497, 14.431], [-3.107, -1.236, 14.454], [-4.044, -8.497, 15.662], [-7.017, 1.567, 15.667], [-9.878, -6.562, 15.66], [-1.14, -0.275, 15.713], [-5.067, -2.038, 15.735], [-8.911, -3.937, 15.704], [-7.934, -1.166, 15.712], [-5.964, -4.797, 15.753], [-3.068, -5.709, 15.764], [-4.134, 0.635, 15.772], [-6.947, -7.553, 15.769], [-2.145, -2.989, 15.861], [-10.797, -4.809, 17.088], [-7.926, -5.718, 17.122], [-5.009, -6.648, 17.121], [-7.896, 3.37, 17.123], [-5.07, 2.479, 17.116], [-5.991, -9.364, 17.142], [-8.866, 0.625, 17.133], [-6.045, -0.247, 17.088], [-3.112, -1.154, 17.159], [-9.841, -2.11, 17.113], [-6.987, -2.994, 17.116], [-4.083, -3.88, 17.142], [-9.856, -6.599, 18.518], [-6.961, -7.537, 18.5], [-4.061, -8.464, 18.519], [-6.954, 1.56, 18.493], [-4.117, 0.642, 18.51], [-1.144, -0.27, 18.527], [-7.925, -1.194, 18.5], [-5.08, -2.048, 18.504], [-2.127, -2.981, 18.51], [-8.902, -3.918, 18.504], [-6.005, -4.805, 18.494], [-3.105, -5.726, 18.492], [-10.796, -4.811, 19.95], [-7.942, -5.718, 19.893], [-5.024, -6.63, 19.868], [-7.899, 3.348, 19.914], [-5.06, 2.47, 19.888], [-5.985, -9.368, 19.895], [-8.857, 0.623, 19.862], [-6.046, -0.252, 19.903], [-3.096, -1.17, 19.883], [-9.838, -2.095, 19.892], [-6.981, -2.983, 19.89], [-4.092, -3.871, 19.845]]}, "structure_relaxed_in_r2scan": {"lattice_angstrom": [[-7.693, 5.44, 0.0], [-3.846, -10.879, 0.0], [0.085, -5.444, 36.929]], "species": ["Ni", "Ni", "Ni", "Ni", "Ni", "Ni", "Ni", "Ni", "Ni", "Ni", "Ni", "Ni", "Al", "Al", "Al", "Al", "Al", "Al", "Al", "Al", "Al", "Al", "Al", "Al", "Ni", "Ni", "Ni", "Ni", "Ni", "Ni", "Ni", "Ni", "Ni", "Si", "Ni", "Si", "Si", "Si", "Si", "Si", "Al", "Ni", "Ni", "Si", "Si", "Si", "Ni", "Si", "Si", "Si", "Si", "Si", "Si", "Si", "Si", "Si", "Si", "Si", "Si", "Si", "Si", "Si", "Si", "Si", "Si", "Si", "Si", "Si", "Si", "Si", "Si", "Si", "Si", "Si", "Si", "Si", "Si", "Si", "Si", "Si", "Si", "Si", "Si", "Si", "Si", "Si", "Si", "Si", "Si", "Si", "Si", "Si", "Si", "Si", "Si", "Si", "Si", "Si", "Si", "Si", "Si", "Si", "Si", "Si", "Si", "Si", "Si", "Si", "Si", "Si", "Si", "Si", "Si", "Si", "Si", "Si", "Si", "Si", "Si", "Si", "Si", "Si", "Si", "Si", "Si", "Si", "Si", "Si", "Si", "Si", "Si", "Si", "Si", "Si", "Si", "Si", "Si", "Si", "Si", "Si", "Si", "Si", "Si", "Si", "Si", "Si", "Si", "Si", "Si", "Si", "Si", "Si", "Si", "Si", "Si", "Si", "Si", "Si", "Si", "Ni", "Al", "Si", "Si", "Si", "Si", "Si", "Si", "Ni", "Si", "Ni", "Ni", "Ni", "Ni", "Ni", "Ni", "Ni", "Ni", "Ni", "Ni", "Ni", "Al", "Al", "Al", "Al", "Al", "Al", "Al", "Al", "Al", "Al", "Al", "Al", "Ni", "Ni", "Ni", "Ni", "Ni", "Ni", "Ni", "Ni", "Ni", "Ni", "Ni", "Ni", "Al", "Al", "Al", "Al", "Al", "Al", "Al", "Al", "Al", "Al", "Al", "Al", "Ni", "Ni", "Ni", "Ni", "Ni", "Ni", "Ni", "Ni", "Ni", "Ni", "Ni", "Ni", "Al", "Al", "Al", "Al", "Al", "Al", "Al", "Al", "Al", "Al", "Al", "Al"], "cartesian_positions_angstrom": [[-3.181, -0.235, -15.736], [-6.054, -8.463, -15.74], [-7.033, -2.095, -15.662], [-8.071, -4.808, -15.686], [-6.086, 0.647, -15.691], [-8.976, 1.548, -15.622], [-5.125, 3.431, -15.664], [-10.939, -3.894, -15.632], [-8.04, 4.279, -15.609], [-5.035, -5.773, -15.583], [-4.117, -2.981, -15.603], [-9.962, -1.165, -15.542], [-4.152, 1.564, -14.385], [-6.063, -3.933, -14.346], [-8.972, -3.024, -14.341], [-6.972, -6.671, -14.339], [-5.102, -1.084, -14.324], [-7.027, 2.523, -14.282], [-7.937, -0.24, -14.28], [-1.422, 0.624, -14.285], [-2.264, -2.1, -14.23], [-10.003, -5.65, -14.147], [-4.14, -7.593, -14.107], [-3.151, -4.82, -14.07], [-4.281, -2.81, -12.944], [-4.995, 3.401, -12.977], [-7.865, -4.852, -12.94], [-5.949, 0.831, -12.914], [-5.325, -5.767, -12.834], [-9.603, -1.272, -12.783], [-0.562, -1.227, -12.744], [-7.204, -2.37, -12.772], [-8.499, 1.613, -12.602], [-4.011, -9.878, -12.203], [-5.501, -8.223, -11.852], [-5.336, -1.162, -11.778], [-9.21, -3.276, -11.765], [-7.709, -0.398, -11.721], [-5.878, -3.859, -11.689], [-2.386, -2.298, -11.622], [-3.953, 1.623, -11.64], [-3.188, -4.595, -11.613], [-9.994, -5.696, -11.547], [-7.198, -6.608, -11.588], [-6.657, 2.745, -11.565], [-3.749, -6.863, -11.465], [-2.097, 0.012, -11.079], [-4.084, -0.297, -9.938], [-5.328, -9.107, -9.822], [-7.671, 5.352, -9.77], [-1.969, -3.932, -9.715], [-5.84, 1.526, -9.624], [-9.506, -4.143, -9.615], [-7.737, 0.166, -9.484], [-3.812, -5.438, -9.508], [-7.661, -5.6, -9.494], [-5.801, -4.219, -9.406], [-3.894, -1.29, -7.757], [-7.709, 4.083, -7.754], [-5.732, -8.158, -7.702], [-9.584, -2.772, -7.681], [-7.718, -1.349, -7.691], [-1.987, -2.654, -7.746], [-5.784, -2.67, -7.671], [-5.782, 2.726, -7.635], [-3.776, -6.827, -7.641], [-7.689, -6.874, -7.585], [-5.758, -4.067, -5.77], [-5.797, 1.347, -5.75], [-1.932, -4.038, -5.805], [-5.751, -9.536, -5.787], [-9.606, -4.105, -5.756], [-3.858, 0.02, -5.792], [-7.67, -5.434, -5.742], [0.006, -0.018, -5.798], [-3.828, -5.424, -5.754], [-7.723, 0.003, -5.765], [-3.846, -1.36, -3.846], [-7.693, -6.8, -3.846], [-7.693, 4.08, -3.846], [-3.846, -6.8, -3.846], [-7.693, -1.36, -3.846], [-5.77, -8.159, -3.846], [-5.77, -2.72, -3.846], [-9.616, -2.72, -3.846], [-1.923, -2.72, -3.846], [-5.77, 2.72, -3.846], [-5.77, -9.519, -1.923], [-5.77, -4.08, -1.923], [-9.616, -4.08, -1.923], [-1.923, -4.08, -1.923], [-5.77, 1.36, -1.923], [-3.846, -5.44, -1.923], [-3.846, 0.0, -1.923], [-7.693, 0.0, -1.923], [0.0, 0.0, -1.923], [-7.693, -5.44, -1.923], [-3.846, -6.8, 0.0], [-3.846, -1.36, 0.0], [-7.693, -1.36, 0.0], [-7.693, 4.08, 0.0], [-7.693, -6.8, 0.0], [-1.923, -2.72, 0.0], [-5.77, -8.159, 0.0], [-5.77, 2.72, 0.0], [-9.616, -2.72, 0.0], [-5.77, -2.72, 0.0], [-1.923, -4.08, 1.923], [-5.77, -9.519, 1.923], [-5.77, 1.36, 1.923], [-9.616, -4.08, 1.923], [-5.77, -4.08, 1.923], [0.0, 0.0, 1.923], [-3.846, -5.44, 1.923], [-7.693, -5.44, 1.923], [-7.693, 0.0, 1.923], [-3.846, 0.0, 1.923], [-7.693, 4.08, 3.846], [-3.846, -6.8, 3.846], [-7.693, -6.8, 3.846], [-7.693, -1.36, 3.846], [-3.846, -1.36, 3.846], [-9.616, -2.72, 3.846], [-1.923, -2.72, 3.846], [-5.77, -2.72, 3.846], [-5.77, 2.72, 3.846], [-5.77, -8.159, 3.846], [-9.633, -4.06, 5.799], [-1.92, -4.094, 5.771], [-5.807, -4.093, 5.743], [-5.759, 1.337, 5.763], [-5.757, -9.501, 5.79], [-7.7, -0.004, 5.782], [0.002, -0.014, 5.792], [-3.821, 0.007, 5.746], [-7.72, -5.45, 5.781], [-3.867, -5.418, 5.757], [-3.835, -1.447, 7.581], [-5.806, -2.678, 7.602], [-7.655, 4.011, 7.698], [-9.681, -2.662, 7.724], [-5.73, 2.676, 7.69], [-3.898, -6.736, 7.698], [-5.778, -8.139, 7.733], [-7.729, -1.339, 7.731], [-7.712, -6.786, 7.729], [-1.905, -2.774, 7.715], [-1.905, 1.165, 9.482], [-3.791, -0.194, 9.503], [-7.785, -5.277, 9.544], [-5.922, -3.87, 9.576], [-7.631, 5.315, 9.635], [-5.585, 1.326, 9.633], [-9.752, -3.96, 9.676], [-7.598, 0.026, 9.67], [-4.04, -5.419, 9.682], [-1.948, -4.002, 9.771], [-3.326, -1.168, 11.618], [-6.562, -2.759, 11.626], [-6.353, -0.287, 11.636], [-3.87, -3.774, 11.759], [-7.519, 4.105, 11.714], [-5.969, -9.34, 11.753], [-4.986, -6.444, 11.687], [-5.064, 2.198, 11.752], [-7.452, -5.865, 11.762], [-10.064, -2.814, 11.785], [-1.63, -2.768, 11.707], [-8.555, 0.529, 11.889], [-8.312, -1.573, 12.582], [-9.409, -6.696, 12.84], [-8.45, -4.053, 12.84], [-7.062, 1.928, 12.859], [-2.966, -5.803, 12.906], [-4.33, -8.258, 12.906], [-7.064, -7.782, 12.931], [-1.503, -0.351, 12.899], [-5.839, -4.603, 12.986], [-3.98, 0.547, 13.014], [-4.954, -2.014, 13.037], [-10.773, -4.83, 13.938], [-6.128, -0.182, 14.189], [-8.002, 3.441, 14.321], [-9.852, -2.186, 14.333], [-8.922, 0.695, 14.364], [-6.937, -2.918, 14.348], [-3.985, -3.884, 14.431], [-5.031, -6.557, 14.385], [-5.072, 2.393, 14.394], [-7.786, -5.746, 14.385], [-2.139, 1.489, 14.406], [-3.102, -1.242, 14.439], [-4.047, -8.484, 15.645], [-7.035, 1.586, 15.673], [-9.85, -6.554, 15.634], [-1.145, -0.274, 15.697], [-5.068, -2.02, 15.727], [-8.87, -3.934, 15.68], [-7.944, -1.17, 15.696], [-5.961, -4.781, 15.745], [-3.057, -5.733, 15.735], [-4.112, 0.632, 15.755], [-6.953, -7.57, 15.735], [-2.114, -2.977, 15.853], [-10.792, -4.8, 17.068], [-7.915, -5.721, 17.111], [-5.021, -6.645, 17.111], [-7.877, 3.388, 17.116], [-5.068, 2.477, 17.104], [-5.98, -9.363, 17.131], [-8.86, 0.621, 17.124], [-6.046, -0.238, 17.076], [-3.106, -1.152, 17.15], [-9.842, -2.124, 17.098], [-6.976, -2.984, 17.108], [-4.079, -3.873, 17.131], [-9.835, -6.585, 18.512], [-6.97, -7.545, 18.495], [-4.059, -8.457, 18.511], [-6.954, 1.562, 18.486], [-4.12, 0.655, 18.504], [-1.134, -0.278, 18.522], [-7.946, -1.206, 18.505], [-5.067, -2.033, 18.495], [-2.119, -2.982, 18.508], [-8.891, -3.915, 18.497], [-6.01, -4.809, 18.494], [-3.09, -5.713, 18.48], [-10.792, -4.805, 19.942], [-7.928, -5.714, 19.899], [-5.036, -6.637, 19.865], [-7.886, 3.358, 19.912], [-5.058, 2.474, 19.885], [-5.981, -9.367, 19.891], [-8.851, 0.622, 19.863], [-6.051, -0.253, 19.901], [-3.09, -1.158, 19.878], [-9.843, -2.104, 19.89], [-6.972, -2.981, 19.892], [-4.097, -3.864, 19.84]]}}], "notes_on_the_results": {"notes": ["the chemical potentials given are in the middle of the range that the two crystals allow; the search could add or remove atoms at those, as if from a reservoir, and the interface energy includes what that gained; had the two crystals been their only source, with pure elements left over, the same cells would give about 1.6 J/m², or less if those elements reacted in turn"]}, "run_times": ["structure search with the learned potential PET-MAD, 4 runs (107 to 240 atoms): 505 to 1,412 s each on 16 vCPUs (AMD EPYC, Intel Xeon).", "r²SCAN relaxation in our DFT code, 2 runs (150 to 240 atoms): 133 to 270 s each on 16 vCPUs (AMD EPYC).", "r²SCAN single point in our DFT code (150 atoms): 509 s on 16 vCPUs (AMD EPYC).", "r²SCAN single point in our DFT code (240 atoms): 270 s on 16 vCPUs (Intel Xeon)."]}